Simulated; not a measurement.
{"formula": "K2PtI6", "space_group": "P4/mnc", "property": "spin–orbit splittings at the band edges", "method": {"name": "r²SCAN with spin–orbit coupling", "program": "dft", "known_error": "In our tests on 11 semiconductors with no atom heavier than tellurium, r²SCAN's split-off energies were typically 5% under the measured ones (in Carrier and Wei, arXiv:cond-mat/0403409), while its gaps are usually too narrow, and its spin splittings have had only one test against measurement (Sakano et al., arXiv:1205.3005)."}, "notes": ["The bands, and so the gap, were made self-consistent with spin–orbit coupling, with no atom moved.", "The crystal has an inversion, which with time reversal keeps every level twofold, so no band's spins are split.", "The remaining notes are on the crystal's structure and ground state.", "With spin–orbit coupling a gap in r²SCAN+rVV10 is usually too narrow, so it needn't be nearer the real one than the gap without."], "caution": "The crystal's structure or ground state is in some doubt; see the notes after the results.", "structure": {"cell": {"a": 7.511, "c": 11.8}, "sites": [["K", "4d", 0, 0.5, 0.25], ["Pt", "2a", 0, 0, 0], ["I", "4e", 0, 0, 0.228], ["I", "8h", 0.196, 0.3007, 0]], "relaxed_in": "r²SCAN+rVV10", "starting_structure": "a measured one from the Crystallography Open Database"}, "values": {"r²SCAN_gap_without_the_coupling_eV": 1.04, "r²SCAN_gap_with_the_coupling_eV": 0.72, "valence_top_at": "Γ", "conduction_bottom_at": "M", "valence_spin_splitting_meV": 0, "valence_spin_splitting_coefficient_α_eV_Å": 0, "conduction_spin_splitting_meV": 0, "conduction_spin_splitting_coefficient_α_eV_Å": 0}, "measured": ["Measured: band gap 1.36 eV (powder).", "Measured: optical gap 1.36 eV (powder)."], "ground_state": {"method": "r²SCAN+rVV10", "program": "dft", "energy_above_hull_meV_per_atom": 0, "magnetic_order": "none"}, "notes_on_the_results": {"notes": ["Without the coupling, neither edge is a threefold level that lies clear of the other bands, so no split-off energy is given.", "The remaining notes are on the crystal's structure and ground state.", "Learned potentials relaxed some other structures of this formula and put them higher, and DFT didn't calculate them, so one may still be lower.", "The ground state's band edges weren't searched for again with spin–orbit coupling, so its gap with that may be too wide.", "In our tests on compounds of Rh, Ir, Pd, Pt or Au with oxygen or a halogen, so narrow a gap in r²SCAN+rVV10 was typically 45 to 65% narrower than HSE06's, which may itself be too wide."]}, "run_times": {"this_property": ["r²SCAN single point, 2 runs (18 atoms): 17 s (18 k-points) and 28 s (64 k-points) on 4 vCPUs (AMD EPYC).", "r²SCAN single point with band energies (18 atoms, 18 k-points, bands at 29 k-points): 13 s on 16 vCPUs (AMD EPYC).", "r²SCAN single point with band energies (18 atoms, 18 k-points, bands at 16 k-points): 28 s on 4 vCPUs (AMD EPYC).", "r²SCAN+SOC single point with band energies (18 atoms, 18 k-points, with a search for the band edges over many further k-points): 22 s on 16 vCPUs (AMD EPYC).", "Together these used 14 vCPU-minutes."]}}